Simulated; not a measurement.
{"series": "On fluorides and fluorinated surfaces, BCl₃ hands one Cl to a metal atom that has 1 already, and leaves with one of the surface's halogen atoms", "what_changes": "the surface", "about": "These values are gathered from the members' own records, and the series may have further members that aren't given here. A pair of members is compared in the methods that have both. The methods disagree on it if two put it in opposite orders, each by more than any stated margin, and it's otherwise too close to tell if one is within that margin. Signs are counted likewise. A percentage is null where the mean size is within the margin. Agreement between methods doesn't show that they're right.", "quantities": [{"quantity": "the barrier from the lowest earlier minimum on the surface to the saddle, in eV", "methods_and_checks": ["A model of a step in thermal atomic layer etching. Materials and reagents are varied systematically, so this pair needn't be a known or workable etch. A star marks what is bound to the surface. Each gas is the one written molecule, though some would condense or form dimers, as those of Al and Ga do strongly. Plane-wave PAW DFT on slabs in the DFT code, with no zero-point terms. A learned potential proposed the structures, r²SCAN+rVV10 converged them, and any other method is a single point on those. This sort missed our check against the temperatures at which chlorosilanes begin to exchange Cl for F on fluoride powders, which tests only an order. Over 14 cases, the path's highest point over the free reagent in r²SCAN+rVV10 put 16 of 22 like pairs (73%) in the measured order, where the mark was 75% and chance gives 50%. No other reagent or sort of surface was tested. Si(CH₃)₄, which doesn't react, lay above SiCl₄ on 5 of the 5 fluorides that have both values, where the mark was 5 of 6. No single step's measured barrier was found. RPBE has no dispersion term, so can put a state that dispersion binds, as it does a large adsorbed molecule, far too high. The methods' agreement is therefore also counted without it. A search with twice the effort and another seed led DFT to a highest saddle or a product over 0.1 eV lower in 8 of 28 repeated cases (by up to 1.19 eV), and to another sort of outcome in 3. On bare oxides alone, it found a lower one in 4 of 7. "], "members": [{"member": "GaF₃(01-12) at its fivefold site", "note": "F* + BCl₃ → Cl* + BFCl₂. B goes to a terminal F that isn't bonded to that Ga atom. The B–F bond forms before the path's start. Any barrier on the way into that adduct is unknown. Other bonds have also changed by the path's end. Another bond has changed by its saddle, so its barrier may be partly another reaction's. Once the gas had left, the ligand moved to another atom. Its starting surface may be metastable. Other bonds changed too, so its value isn't this step's."}, {"member": "HfF₄(100)", "note": "F* + BCl₃ → Cl* + BFCl₂. B goes to a bridging F of the same Hf atom. The path rises with no saddle."}, {"member": "InF₃(01-12)", "note": "F* + BCl₃ → Cl* + BFCl₂. B goes to a bridging F of the same In atom.", "r²SCAN+rVV10": 0.93, "HSE06-D3(BJ)": 1.11, "rev-vdW-DF2": 0.96, "RPBE": 1.26, "ωB97M-V": 0.97}, {"member": "LaF₃(0001)", "note": "F* + BCl₃ → Cl* + BFCl₂. B goes to a bridging F of the same La atom. The B–F bond forms before the path's start. Any barrier on the way into that adduct is unknown. In r²SCAN+rVV10 this path's own products lie 0.1 eV above the saddle. Its own record lists a doubt. Its saddle is very loose, or another motion's.", "r²SCAN+rVV10": 0.41, "HSE06-D3(BJ)": 0.42, "rev-vdW-DF2": 0.38, "RPBE": 0.25, "ωB97M-V": 0.44}, {"member": "MgF₂(110)", "note": "F* + BCl₃ → Cl* + BFCl₂. B goes to a bridging F that isn't bonded to that Mg atom. The B–F bond forms before the path's start. A rough scan in DFT found no higher saddle on the way into that adduct. In r²SCAN+rVV10 this path's own products lie 0.5 eV above the saddle. Its starting surface may be metastable. Its own record lists a doubt.", "r²SCAN+rVV10": 1.05, "HSE06-D3(BJ)": 1.03, "rev-vdW-DF2": 0.96, "RPBE": 0.83, "ωB97M-V": 1.03}, {"member": "ScF₃(100) at its fivefold site", "note": "F* + BCl₃ → Cl* + BFCl₂. B goes to a terminal F that isn't bonded to that Sc atom. The B–F bond is already made at the path's start, so its saddle is only a later part's, and an earlier one lies higher. In r²SCAN+rVV10 this path's own products lie 0.8 eV above the saddle. Other bonds have also changed by the path's end. Another bond has changed by its saddle, so its barrier may be partly another reaction's. Its path's highest saddle is another motion's."}, {"member": "SnF₄(001)", "note": "F* + BCl₃ → Cl* + BFCl₂. B goes to a terminal F that isn't bonded to that Sn atom. In r²SCAN+rVV10 this path's own products lie 0.6 eV above the saddle. Its path ends far above the lowest product."}, {"member": "ZnF₂(110)", "note": "F* + BCl₃ → Cl* + BFCl₂. B goes to a bridging F that isn't bonded to that Zn atom. The path rises with no saddle."}, {"member": "fluorinated monoclinic HfO₂(-111), with 18.3 F per nm²", "note": "F* + BCl₃ → Cl* + BFCl₂. B goes to a bridging F that isn't bonded to that Hf atom. The path also pulls the metal atom from its site. Its own record lists a doubt.", "r²SCAN+rVV10": 1.01, "HSE06-D3(BJ)": 0.9, "rev-vdW-DF2": 0.83, "RPBE": 0.42, "ωB97M-V": 1.09}, {"member": "fluorinated monoclinic ZrO₂(-111), with 18.0 F per nm²", "note": "F* + BCl₃ → Cl* + BFCl₂. B goes to a bridging F that isn't bonded to that Zr atom. The path also pulls the metal atom from its site. In r²SCAN+rVV10 another proposed path, which wasn't followed, has a saddle 0.3 eV lower. Its own record lists a doubt.", "r²SCAN+rVV10": 0.93, "HSE06-D3(BJ)": 0.86, "rev-vdW-DF2": 0.79, "RPBE": 0.42, "ωB97M-V": 1.0}, {"member": "fluorinated wurtzite ZnO(10-10), with 11.9 F per nm²", "note": "F* + BCl₃ → Cl* + BFCl₂. B goes to a bridging F of the same Zn atom. Another pose relaxed to a reacted state, so there may be an easier way. It's on the prepared surface, which can rebuild to a lower form. Only a part of the step has a saddle."}, {"member": "fluorinated α-Al₂O₃(0001), with 10.2 F per nm²", "note": "F* + BCl₃ → Cl* + BFCl₂. B goes to a bridging F of the same Al atom. A second try's path, which wasn't taken, has its top 1.4 eV lower in r²SCAN+rVV10, so there may be an easier way. Its own record lists a doubt. Its saddle is very loose, or another motion's.", "r²SCAN+rVV10": 2.46, "HSE06-D3(BJ)": 2.43, "rev-vdW-DF2": 2.31, "RPBE": 2.81, "ωB97M-V": 2.46}, {"member": "fluorinated α-Al₂O₃(0001), with 15.3 F per nm²", "note": "F* + BCl₃ → Cl* + BFCl₂. B goes to a bridging F that isn't bonded to that Al atom. The path also pulls the metal atom from its site. In r²SCAN+rVV10 this path's own products lie 0.1 eV above the saddle. Its path ends far above the lowest product."}, {"member": "fluorinated β-Ga₂O₃(010), with 11.6 F per nm²", "note": "F* + BCl₃ → Cl* + BFCl₂. B goes to a terminal F that isn't bonded to that Ga atom. Once the gas had left, the ligand moved to another atom. It's on the prepared surface, which can rebuild to a lower form. No saddle was found on its path, and the barrier is unknown."}, {"member": "α-AlF₃(01-12) at its fivefold site", "note": "F* + BCl₃ → Cl* + BFCl₂. B goes to a terminal F that isn't bonded to that Al atom. Once the gas had left, the ligand moved to another atom. Its starting surface may be metastable. The path rises with no saddle."}, {"member": "α-AlF₃(01-12) at its sixfold site", "note": "F* + BCl₃ → Cl* + BFCl₂. B goes to a terminal F that isn't bonded to that Al atom. Once the gas had left, the ligand moved to another atom. No saddle was found on its path, and the barrier is unknown."}, {"member": "α-AlF₃(01-12) with one added AlF₃ unit", "note": "F* + BCl₃ → Cl* + BFCl₂. B goes to a bridging F of the same Al atom. No path was converged up to one of its minima, so a higher saddle may lie there. Its own record lists a doubt. It counts from the gas bound at another site. Its saddle is very loose, or another motion's.", "r²SCAN+rVV10": 1.38, "HSE06-D3(BJ)": 1.45, "rev-vdW-DF2": 1.26, "RPBE": 1.22, "ωB97M-V": 1.33}, {"member": "β-ZrF₄(100)", "note": "F* + BCl₃ → Cl* + BFCl₂. B goes to a terminal F that isn't bonded to that Zr atom. The path rises with no saddle."}], "agreement": {"margin": 0.03, "all methods but RPBE": {"on_each_member's_sign": {"agree": 7, "disagree": 0}, "on_each_pair's_order": {"agree": 16, "disagree": 3, "too_close_to_tell": 2}}, "all methods": {"on_each_member's_sign": {"agree": 7, "disagree": 0}, "on_each_pair's_order": {"agree": 14, "disagree": 4, "too_close_to_tell": 3}}, "HSE06-D3(BJ) against r²SCAN+rVV10": {"on_each_member's_sign": {"agree": 7, "disagree": 0}, "on_each_pair's_order": {"agree": 18, "disagree": 2, "too_close_to_tell": 1}, "mean_difference": 0.00429, "mean_absolute_difference_as_percent_of_the_mean_size": 6.0, "mean_absolute_difference_in_changes_between_members_as_percent_of_their_mean_size": 16.6}, "rev-vdW-DF2 against r²SCAN+rVV10": {"on_each_member's_sign": {"agree": 7, "disagree": 0}, "on_each_pair's_order": {"agree": 18, "disagree": 1, "too_close_to_tell": 2}, "mean_difference": -0.0971, "mean_absolute_difference_as_percent_of_the_mean_size": 9.1, "mean_absolute_difference_in_changes_between_members_as_percent_of_their_mean_size": 12.8}, "ωB97M-V against r²SCAN+rVV10": {"on_each_member's_sign": {"agree": 7, "disagree": 0}, "on_each_pair's_order": {"agree": 18, "disagree": 1, "too_close_to_tell": 2}, "mean_difference": 0.0214, "mean_absolute_difference_as_percent_of_the_mean_size": 3.5, "mean_absolute_difference_in_changes_between_members_as_percent_of_their_mean_size": 8.5}, "RPBE against r²SCAN+rVV10": {"on_each_member's_sign": {"agree": 7, "disagree": 0}, "on_each_pair's_order": {"agree": 16, "disagree": 3, "too_close_to_tell": 2}, "mean_difference": -0.137, "mean_absolute_difference_as_percent_of_the_mean_size": 28.4, "mean_absolute_difference_in_changes_between_members_as_percent_of_their_mean_size": 63.6}}}, {"quantity": "the largest rise on the whole way from the reactants to the products, any desorption included, in eV", "methods_and_checks": ["A model of a step in thermal atomic layer etching. Materials and reagents are varied systematically, so this pair needn't be a known or workable etch. A star marks what is bound to the surface. Each gas is the one written molecule, though some would condense or form dimers, as those of Al and Ga do strongly. Plane-wave PAW DFT on slabs in the DFT code, with no zero-point terms. A learned potential proposed the structures, r²SCAN+rVV10 converged them, and any other method is a single point on those. This sort missed our check against the temperatures at which chlorosilanes begin to exchange Cl for F on fluoride powders, which tests only an order. Over 14 cases, the path's highest point over the free reagent in r²SCAN+rVV10 put 16 of 22 like pairs (73%) in the measured order, where the mark was 75% and chance gives 50%. No other reagent or sort of surface was tested. Si(CH₃)₄, which doesn't react, lay above SiCl₄ on 5 of the 5 fluorides that have both values, where the mark was 5 of 6. No single step's measured barrier was found. RPBE has no dispersion term, so can put a state that dispersion binds, as it does a large adsorbed molecule, far too high. The methods' agreement is therefore also counted without it. A search with twice the effort and another seed led DFT to a highest saddle or a product over 0.1 eV lower in 8 of 28 repeated cases (by up to 1.19 eV), and to another sort of outcome in 3. On bare oxides alone, it found a lower one in 4 of 7. "], "members": [{"member": "GaF₃(01-12) at its fivefold site", "note": "F* + BCl₃ → Cl* + BFCl₂. B goes to a terminal F that isn't bonded to that Ga atom. The B–F bond forms before the path's start. Any barrier on the way into that adduct is unknown. Other bonds have also changed by the path's end. Another bond has changed by its saddle, so its barrier may be partly another reaction's. Once the gas had left, the ligand moved to another atom. Its starting surface may be metastable. Other bonds changed too, so its value isn't this step's."}, {"member": "HfF₄(100)", "note": "F* + BCl₃ → Cl* + BFCl₂. B goes to a bridging F of the same Hf atom. Its rise runs up to a product that has a lower form."}, {"member": "InF₃(01-12)", "note": "F* + BCl₃ → Cl* + BFCl₂. B goes to a bridging F of the same In atom.", "r²SCAN+rVV10": 1.48, "HSE06-D3(BJ)": 1.46, "rev-vdW-DF2": 1.25, "RPBE": 1.26, "ωB97M-V": 1.45}, {"member": "LaF₃(0001)", "note": "F* + BCl₃ → Cl* + BFCl₂. B goes to a bridging F of the same La atom. The B–F bond forms before the path's start. Any barrier on the way into that adduct is unknown. In r²SCAN+rVV10 this path's own products lie 0.1 eV above the saddle. In r²SCAN+rVV10 it is the leaving molecule's desorption (with any later settling of the surface), after the exchange, from the most strongly bound state that a separate search found, into which no path was calculated. Along the path alone it's 0.53 eV. Its own record lists a doubt.", "r²SCAN+rVV10": 1.27, "HSE06-D3(BJ)": 1.31, "rev-vdW-DF2": 1.02, "RPBE": 0.25, "ωB97M-V": 1.3}, {"member": "MgF₂(110)", "note": "F* + BCl₃ → Cl* + BFCl₂. B goes to a bridging F that isn't bonded to that Mg atom. The B–F bond forms before the path's start. A rough scan in DFT found no higher saddle on the way into that adduct. In r²SCAN+rVV10 this path's own products lie 0.5 eV above the saddle. Its starting surface may be metastable. Its path ends far above the lowest product."}, {"member": "ScF₃(100) at its fivefold site", "note": "F* + BCl₃ → Cl* + BFCl₂. B goes to a terminal F that isn't bonded to that Sc atom. The B–F bond is already made at the path's start, so its saddle is only a later part's, and an earlier one lies higher. In r²SCAN+rVV10 this path's own products lie 0.8 eV above the saddle. Other bonds have also changed by the path's end. Another bond has changed by its saddle, so its barrier may be partly another reaction's. Its path ends far above the lowest product."}, {"member": "SnF₄(001)", "note": "F* + BCl₃ → Cl* + BFCl₂. B goes to a terminal F that isn't bonded to that Sn atom. In r²SCAN+rVV10 this path's own products lie 0.6 eV above the saddle. Its path ends far above the lowest product."}, {"member": "ZnF₂(110)", "note": "F* + BCl₃ → Cl* + BFCl₂. B goes to a bridging F that isn't bonded to that Zn atom. Other bonds changed too, so its value isn't this step's."}, {"member": "fluorinated monoclinic HfO₂(-111), with 18.3 F per nm²", "note": "F* + BCl₃ → Cl* + BFCl₂. B goes to a bridging F that isn't bonded to that Hf atom. The path also pulls the metal atom from its site. Its own record lists a doubt.", "r²SCAN+rVV10": 1.01, "HSE06-D3(BJ)": 0.9, "rev-vdW-DF2": 0.83, "RPBE": 0.77, "ωB97M-V": 1.09}, {"member": "fluorinated monoclinic ZrO₂(-111), with 18.0 F per nm²", "note": "F* + BCl₃ → Cl* + BFCl₂. B goes to a bridging F that isn't bonded to that Zr atom. The path also pulls the metal atom from its site. In r²SCAN+rVV10 another proposed path, which wasn't followed, has a saddle 0.3 eV lower. Its own record lists a doubt.", "r²SCAN+rVV10": 0.93, "HSE06-D3(BJ)": 0.86, "rev-vdW-DF2": 0.79, "RPBE": 0.73, "ωB97M-V": 1.0}, {"member": "fluorinated wurtzite ZnO(10-10), with 11.9 F per nm²", "note": "No reliable value was found."}, {"member": "fluorinated α-Al₂O₃(0001), with 10.2 F per nm²", "note": "F* + BCl₃ → Cl* + BFCl₂. B goes to a bridging F of the same Al atom. A second try's path, which wasn't taken, has its top 1.4 eV lower in r²SCAN+rVV10, so there may be an easier way. Its own record lists a doubt. Its saddle is very loose, or another motion's.", "r²SCAN+rVV10": 2.46, "HSE06-D3(BJ)": 2.43, "rev-vdW-DF2": 2.31, "RPBE": 3.24, "ωB97M-V": 2.46}, {"member": "fluorinated α-Al₂O₃(0001), with 15.3 F per nm²", "note": "F* + BCl₃ → Cl* + BFCl₂. B goes to a bridging F that isn't bonded to that Al atom. The path also pulls the metal atom from its site. In r²SCAN+rVV10 this path's own products lie 0.1 eV above the saddle. Its path ends far above the lowest product."}, {"member": "fluorinated β-Ga₂O₃(010), with 11.6 F per nm²", "note": "F* + BCl₃ → Cl* + BFCl₂. B goes to a terminal F that isn't bonded to that Ga atom. Once the gas had left, the ligand moved to another atom. It's on the prepared surface, which can rebuild to a lower form. No saddle was found on its path, and the barrier is unknown."}, {"member": "α-AlF₃(01-12) at its fivefold site", "note": "No reliable value was found."}, {"member": "α-AlF₃(01-12) at its sixfold site", "note": "F* + BCl₃ → Cl* + BFCl₂. B goes to a terminal F that isn't bonded to that Al atom. Once the gas had left, the ligand moved to another atom. No saddle was found on its path, and the barrier is unknown."}, {"member": "α-AlF₃(01-12) with one added AlF₃ unit", "note": "F* + BCl₃ → Cl* + BFCl₂. B goes to a bridging F of the same Al atom. No path was converged up to one of its minima, so a higher saddle may lie there. Its own record lists a doubt. It counts from the gas bound at another site. Its saddle is very loose, or another motion's.", "r²SCAN+rVV10": 1.38, "HSE06-D3(BJ)": 1.45, "rev-vdW-DF2": 1.26, "RPBE": 1.38, "ωB97M-V": 1.33}, {"member": "β-ZrF₄(100)", "note": "F* + BCl₃ → Cl* + BFCl₂. B goes to a terminal F that isn't bonded to that Zr atom. Its rise runs up to a product that has a lower form."}], "agreement": {"margin": 0.03, "all methods but RPBE": {"on_each_member's_sign": {"agree": 6, "disagree": 0}, "on_each_pair's_order": {"agree": 13, "disagree": 0, "too_close_to_tell": 2}}, "all methods": {"on_each_member's_sign": {"agree": 6, "disagree": 0}, "on_each_pair's_order": {"agree": 11, "disagree": 3, "too_close_to_tell": 1}}, "HSE06-D3(BJ) against r²SCAN+rVV10": {"on_each_member's_sign": {"agree": 6, "disagree": 0}, "on_each_pair's_order": {"agree": 14, "disagree": 0, "too_close_to_tell": 1}, "mean_difference": -0.02, "mean_absolute_difference_as_percent_of_the_mean_size": 4.0, "mean_absolute_difference_in_changes_between_members_as_percent_of_their_mean_size": 13.5}, "rev-vdW-DF2 against r²SCAN+rVV10": {"on_each_member's_sign": {"agree": 6, "disagree": 0}, "on_each_pair's_order": {"agree": 14, "disagree": 0, "too_close_to_tell": 1}, "mean_difference": -0.178, "mean_absolute_difference_as_percent_of_the_mean_size": 12.5, "mean_absolute_difference_in_changes_between_members_as_percent_of_their_mean_size": 10.4}, "ωB97M-V against r²SCAN+rVV10": {"on_each_member's_sign": {"agree": 6, "disagree": 0}, "on_each_pair's_order": {"agree": 14, "disagree": 0, "too_close_to_tell": 1}, "mean_difference": 0.0167, "mean_absolute_difference_as_percent_of_the_mean_size": 3.0, "mean_absolute_difference_in_changes_between_members_as_percent_of_their_mean_size": 10.7}, "RPBE against r²SCAN+rVV10": {"on_each_member's_sign": {"agree": 6, "disagree": 0}, "on_each_pair's_order": {"agree": 12, "disagree": 3}, "mean_difference": -0.15, "mean_absolute_difference_as_percent_of_the_mean_size": 28.8, "mean_absolute_difference_in_changes_between_members_as_percent_of_their_mean_size": 106.2}}}, {"quantity": "the saddle's energy from the gas, in eV", "methods_and_checks": ["A model of a step in thermal atomic layer etching. Materials and reagents are varied systematically, so this pair needn't be a known or workable etch. A star marks what is bound to the surface. Each gas is the one written molecule, though some would condense or form dimers, as those of Al and Ga do strongly. Plane-wave PAW DFT on slabs in the DFT code, with no zero-point terms. A learned potential proposed the structures, r²SCAN+rVV10 converged them, and any other method is a single point on those. This sort missed our check against the temperatures at which chlorosilanes begin to exchange Cl for F on fluoride powders, which tests only an order. Over 14 cases, the path's highest point over the free reagent in r²SCAN+rVV10 put 16 of 22 like pairs (73%) in the measured order, where the mark was 75% and chance gives 50%. No other reagent or sort of surface was tested. Si(CH₃)₄, which doesn't react, lay above SiCl₄ on 5 of the 5 fluorides that have both values, where the mark was 5 of 6. No single step's measured barrier was found. RPBE has no dispersion term, so can put a state that dispersion binds, as it does a large adsorbed molecule, far too high. The methods' agreement is therefore also counted without it. A search with twice the effort and another seed led DFT to a highest saddle or a product over 0.1 eV lower in 8 of 28 repeated cases (by up to 1.19 eV), and to another sort of outcome in 3. On bare oxides alone, it found a lower one in 4 of 7. "], "members": [{"member": "GaF₃(01-12) at its fivefold site", "note": "F* + BCl₃ → Cl* + BFCl₂. B goes to a terminal F that isn't bonded to that Ga atom. The B–F bond forms before the path's start. Any barrier on the way into that adduct is unknown. Other bonds have also changed by the path's end. Another bond has changed by its saddle, so its barrier may be partly another reaction's. Once the gas had left, the ligand moved to another atom. Its starting surface may be metastable. Other bonds changed too, so its value isn't this step's."}, {"member": "HfF₄(100)", "note": "F* + BCl₃ → Cl* + BFCl₂. B goes to a bridging F of the same Hf atom. The path rises with no saddle."}, {"member": "InF₃(01-12)", "note": "F* + BCl₃ → Cl* + BFCl₂. B goes to a bridging F of the same In atom.", "r²SCAN+rVV10": -0.13, "HSE06-D3(BJ)": -0.03, "rev-vdW-DF2": 0.05, "RPBE": 1.05, "ωB97M-V": -0.14}, {"member": "LaF₃(0001)", "note": "F* + BCl₃ → Cl* + BFCl₂. B goes to a bridging F of the same La atom. The B–F bond forms before the path's start. Any barrier on the way into that adduct is unknown. In r²SCAN+rVV10 this path's own products lie 0.1 eV above the saddle. Its own record lists a doubt. Its saddle is very loose, or another motion's.", "r²SCAN+rVV10": -0.86, "HSE06-D3(BJ)": -0.97, "rev-vdW-DF2": -0.65, "RPBE": 0.2, "ωB97M-V": -0.9}, {"member": "MgF₂(110)", "note": "F* + BCl₃ → Cl* + BFCl₂. B goes to a bridging F that isn't bonded to that Mg atom. The B–F bond forms before the path's start. A rough scan in DFT found no higher saddle on the way into that adduct. In r²SCAN+rVV10 this path's own products lie 0.5 eV above the saddle. Its starting surface may be metastable. Its own record lists a doubt.", "r²SCAN+rVV10": -0.05, "HSE06-D3(BJ)": -0.08, "rev-vdW-DF2": 0.18, "RPBE": 1.04, "ωB97M-V": -0.06}, {"member": "ScF₃(100) at its fivefold site", "note": "F* + BCl₃ → Cl* + BFCl₂. B goes to a terminal F that isn't bonded to that Sc atom. The B–F bond is already made at the path's start, so its saddle is only a later part's, and an earlier one lies higher. In r²SCAN+rVV10 this path's own products lie 0.8 eV above the saddle. Other bonds have also changed by the path's end. Another bond has changed by its saddle, so its barrier may be partly another reaction's. Its path's highest saddle is another motion's."}, {"member": "SnF₄(001)", "note": "F* + BCl₃ → Cl* + BFCl₂. B goes to a terminal F that isn't bonded to that Sn atom. In r²SCAN+rVV10 this path's own products lie 0.6 eV above the saddle. Its path ends far above the lowest product."}, {"member": "ZnF₂(110)", "note": "F* + BCl₃ → Cl* + BFCl₂. B goes to a bridging F that isn't bonded to that Zn atom. The path rises with no saddle."}, {"member": "fluorinated monoclinic HfO₂(-111), with 18.3 F per nm²", "note": "F* + BCl₃ → Cl* + BFCl₂. B goes to a bridging F that isn't bonded to that Hf atom. The path also pulls the metal atom from its site. Its own record lists a doubt.", "r²SCAN+rVV10": 0.58, "HSE06-D3(BJ)": 0.4, "rev-vdW-DF2": 0.51, "RPBE": 0.77, "ωB97M-V": 0.63}, {"member": "fluorinated monoclinic ZrO₂(-111), with 18.0 F per nm²", "note": "F* + BCl₃ → Cl* + BFCl₂. B goes to a bridging F that isn't bonded to that Zr atom. The path also pulls the metal atom from its site. In r²SCAN+rVV10 another proposed path, which wasn't followed, has a saddle 0.3 eV lower. Its own record lists a doubt.", "r²SCAN+rVV10": 0.49, "HSE06-D3(BJ)": 0.34, "rev-vdW-DF2": 0.45, "RPBE": 0.73, "ωB97M-V": 0.53}, {"member": "fluorinated wurtzite ZnO(10-10), with 11.9 F per nm²", "note": "F* + BCl₃ → Cl* + BFCl₂. B goes to a bridging F of the same Zn atom. Another pose relaxed to a reacted state, so there may be an easier way. It's on the prepared surface, which can rebuild to a lower form. Only a part of the step has a saddle."}, {"member": "fluorinated α-Al₂O₃(0001), with 10.2 F per nm²", "note": "F* + BCl₃ → Cl* + BFCl₂. B goes to a bridging F of the same Al atom. A second try's path, which wasn't taken, has its top 1.4 eV lower in r²SCAN+rVV10, so there may be an easier way. Its own record lists a doubt. Its saddle is very loose, or another motion's.", "r²SCAN+rVV10": 1.95, "HSE06-D3(BJ)": 1.91, "rev-vdW-DF2": 1.98, "RPBE": 3.24, "ωB97M-V": 1.94}, {"member": "fluorinated α-Al₂O₃(0001), with 15.3 F per nm²", "note": "F* + BCl₃ → Cl* + BFCl₂. B goes to a bridging F that isn't bonded to that Al atom. The path also pulls the metal atom from its site. In r²SCAN+rVV10 this path's own products lie 0.1 eV above the saddle. Its path ends far above the lowest product."}, {"member": "fluorinated β-Ga₂O₃(010), with 11.6 F per nm²", "note": "F* + BCl₃ → Cl* + BFCl₂. B goes to a terminal F that isn't bonded to that Ga atom. Once the gas had left, the ligand moved to another atom. It's on the prepared surface, which can rebuild to a lower form. No saddle was found on its path, and the barrier is unknown."}, {"member": "α-AlF₃(01-12) at its fivefold site", "note": "F* + BCl₃ → Cl* + BFCl₂. B goes to a terminal F that isn't bonded to that Al atom. Once the gas had left, the ligand moved to another atom. Its starting surface may be metastable. The path rises with no saddle."}, {"member": "α-AlF₃(01-12) at its sixfold site", "note": "F* + BCl₃ → Cl* + BFCl₂. B goes to a terminal F that isn't bonded to that Al atom. Once the gas had left, the ligand moved to another atom. No saddle was found on its path, and the barrier is unknown."}, {"member": "α-AlF₃(01-12) with one added AlF₃ unit", "note": "F* + BCl₃ → Cl* + BFCl₂. B goes to a bridging F of the same Al atom. No path was converged up to one of its minima, so a higher saddle may lie there. Its own record lists a doubt. Its saddle is very loose, or another motion's.", "r²SCAN+rVV10": 0.28, "HSE06-D3(BJ)": 0.42, "rev-vdW-DF2": 0.42, "RPBE": 1.38, "ωB97M-V": 0.22}, {"member": "β-ZrF₄(100)", "note": "F* + BCl₃ → Cl* + BFCl₂. B goes to a terminal F that isn't bonded to that Zr atom. The path rises with no saddle."}], "agreement": {"margin": 0.03, "all methods but RPBE": {"on_each_member's_sign": {"agree": 5, "disagree": 2}, "on_each_pair's_order": {"agree": 18, "disagree": 2, "too_close_to_tell": 1}}, "all methods": {"on_each_member's_sign": {"agree": 4, "disagree": 3}, "on_each_pair's_order": {"agree": 14, "disagree": 7}}, "HSE06-D3(BJ) against r²SCAN+rVV10": {"on_each_member's_sign": {"agree": 6, "disagree": 0, "too_close_to_tell": 1}, "on_each_pair's_order": {"agree": 18, "disagree": 2, "too_close_to_tell": 1}, "mean_difference": -0.0386, "mean_absolute_difference_as_percent_of_the_mean_size": 17.3, "mean_absolute_difference_in_changes_between_members_as_percent_of_their_mean_size": 14.8}, "rev-vdW-DF2 against r²SCAN+rVV10": {"on_each_member's_sign": {"agree": 5, "disagree": 2}, "on_each_pair's_order": {"agree": 20, "disagree": 0, "too_close_to_tell": 1}, "mean_difference": 0.0971, "mean_absolute_difference_as_percent_of_the_mean_size": 20.7, "mean_absolute_difference_in_changes_between_members_as_percent_of_their_mean_size": 14.9}, "ωB97M-V against r²SCAN+rVV10": {"on_each_member's_sign": {"agree": 7, "disagree": 0}, "on_each_pair's_order": {"agree": 21, "disagree": 0}, "mean_difference": -0.00571, "mean_absolute_difference_as_percent_of_the_mean_size": 5.1, "mean_absolute_difference_in_changes_between_members_as_percent_of_their_mean_size": 4.7}, "RPBE against r²SCAN+rVV10": {"on_each_member's_sign": {"agree": 4, "disagree": 3}, "on_each_pair's_order": {"agree": 14, "disagree": 6, "too_close_to_tell": 1}, "mean_difference": 0.879, "mean_absolute_difference_as_percent_of_the_mean_size": 141.7, "mean_absolute_difference_in_changes_between_members_as_percent_of_their_mean_size": 50.2}}}, {"quantity": "the adsorption energy, in eV", "methods_and_checks": ["A model of a step in thermal atomic layer etching. Materials and reagents are varied systematically, so this pair needn't be a known or workable etch. A star marks what is bound to the surface. Each gas is the one written molecule, though some would condense or form dimers, as those of Al and Ga do strongly. Plane-wave PAW DFT on slabs in the DFT code, with no zero-point terms. A learned potential proposed the structures, r²SCAN+rVV10 converged them, and any other method is a single point on those. This sort missed our check against the temperatures at which chlorosilanes begin to exchange Cl for F on fluoride powders, which tests only an order. Over 14 cases, the path's highest point over the free reagent in r²SCAN+rVV10 put 16 of 22 like pairs (73%) in the measured order, where the mark was 75% and chance gives 50%. No other reagent or sort of surface was tested. Si(CH₃)₄, which doesn't react, lay above SiCl₄ on 5 of the 5 fluorides that have both values, where the mark was 5 of 6. No single step's measured barrier was found. RPBE has no dispersion term, so can put a state that dispersion binds, as it does a large adsorbed molecule, far too high. The methods' agreement is therefore also counted without it. A search with twice the effort and another seed led DFT to a highest saddle or a product over 0.1 eV lower in 8 of 28 repeated cases (by up to 1.19 eV), and to another sort of outcome in 3. On bare oxides alone, it found a lower one in 4 of 7. "], "members": [{"member": "GaF₃(01-12) at its fivefold site", "note": "F* + BCl₃ → Cl* + BFCl₂. The gas is bound as an adduct, by its B to the surface's F. Once the gas had left, the ligand moved to another atom. Its starting surface may be metastable. Its own record lists a doubt.", "r²SCAN+rVV10": -1.21, "HSE06-D3(BJ)": -1.08, "rev-vdW-DF2": -0.9, "RPBE": 0.09, "ωB97M-V": -1.18}, {"member": "HfF₄(100)", "note": "F* + BCl₃ → Cl* + BFCl₂. The gas is bound as an adduct, by its B to the surface's F. Its own record lists a doubt.", "r²SCAN+rVV10": -0.62, "HSE06-D3(BJ)": -0.54, "rev-vdW-DF2": -0.32, "RPBE": 0.81, "ωB97M-V": -0.65}, {"member": "InF₃(01-12)", "note": "F* + BCl₃ → Cl* + BFCl₂. The gas is bound as an adduct, by its B to the surface's F.", "r²SCAN+rVV10": -1.29, "HSE06-D3(BJ)": -1.32, "rev-vdW-DF2": -1.1, "RPBE": -0.35, "ωB97M-V": -1.28}, {"member": "LaF₃(0001)", "note": "F* + BCl₃ → Cl* + BFCl₂. The gas is bound as an adduct, by its B to the surface's F. Its own record lists a doubt.", "r²SCAN+rVV10": -1.27, "HSE06-D3(BJ)": -1.39, "rev-vdW-DF2": -1.03, "RPBE": -0.05, "ωB97M-V": -1.34}, {"member": "MgF₂(110)", "note": "F* + BCl₃ → Cl* + BFCl₂. The gas is bound as an adduct, by its B to the surface's F. Its starting surface may be metastable. Its own record lists a doubt.", "r²SCAN+rVV10": -1.1, "HSE06-D3(BJ)": -1.1, "rev-vdW-DF2": -0.78, "RPBE": 0.21, "ωB97M-V": -1.09}, {"member": "ScF₃(100) at its fivefold site", "note": "F* + BCl₃ → Cl* + BFCl₂. The gas is bound as an adduct, by its B to the surface's F. Its own record lists a doubt.", "r²SCAN+rVV10": -1.4, "HSE06-D3(BJ)": -1.32, "rev-vdW-DF2": -1.07, "RPBE": -0.13, "ωB97M-V": -1.44}, {"member": "SnF₄(001)", "note": "F* + BCl₃ → Cl* + BFCl₂. Its own record lists a doubt.", "r²SCAN+rVV10": -0.29, "HSE06-D3(BJ)": -0.29, "rev-vdW-DF2": -0.21, "RPBE": 0.24, "ωB97M-V": -0.29}, {"member": "fluorinated monoclinic HfO₂(-111), with 18.3 F per nm²", "note": "F* + BCl₃ → Cl* + BFCl₂. Its own record lists a doubt.", "r²SCAN+rVV10": -0.43, "HSE06-D3(BJ)": -0.5, "rev-vdW-DF2": -0.32, "RPBE": 0.35, "ωB97M-V": -0.47}, {"member": "fluorinated monoclinic ZrO₂(-111), with 18.0 F per nm²", "note": "F* + BCl₃ → Cl* + BFCl₂. Its own record lists a doubt.", "r²SCAN+rVV10": -0.44, "HSE06-D3(BJ)": -0.52, "rev-vdW-DF2": -0.34, "RPBE": 0.31, "ωB97M-V": -0.47}, {"member": "fluorinated wurtzite ZnO(10-10), with 11.9 F per nm²", "note": "No reliable value was found."}, {"member": "fluorinated α-Al₂O₃(0001), with 10.2 F per nm²", "note": "F* + BCl₃ → Cl* + BFCl₂. The gas is bound as an adduct, by its B to the surface's F. Its own record lists a doubt.", "r²SCAN+rVV10": -0.51, "HSE06-D3(BJ)": -0.52, "rev-vdW-DF2": -0.34, "RPBE": 0.43, "ωB97M-V": -0.52}, {"member": "fluorinated α-Al₂O₃(0001), with 15.3 F per nm²", "note": "F* + BCl₃ → Cl* + BFCl₂. Its own record lists a doubt.", "r²SCAN+rVV10": -0.33, "HSE06-D3(BJ)": -0.41, "rev-vdW-DF2": -0.28, "RPBE": 0.2, "ωB97M-V": -0.36}, {"member": "fluorinated β-Ga₂O₃(010), with 11.6 F per nm²", "note": "No reliable value was found."}, {"member": "α-AlF₃(01-12) at its fivefold site", "note": "No reliable value was found."}, {"member": "α-AlF₃(01-12) at its sixfold site", "note": "F* + BCl₃ → Cl* + BFCl₂. The gas is bound as an adduct, by its B to the surface's F. Once the gas had left, the ligand moved to another atom. Its own record lists a doubt.", "r²SCAN+rVV10": -1.05, "HSE06-D3(BJ)": -0.96, "rev-vdW-DF2": -0.78, "RPBE": 0.23, "ωB97M-V": -1.05}, {"member": "α-AlF₃(01-12) with one added AlF₃ unit", "note": "F* + BCl₃ → Cl* + BFCl₂. The gas is bound as an adduct, by its B to the surface's F. Its own record lists a doubt.", "r²SCAN+rVV10": -1.11, "HSE06-D3(BJ)": -1.03, "rev-vdW-DF2": -0.84, "RPBE": 0.15, "ωB97M-V": -1.11}, {"member": "β-ZrF₄(100)", "note": "F* + BCl₃ → Cl* + BFCl₂. The gas is bound as an adduct, by its B to the surface's F. Its own record lists a doubt.", "r²SCAN+rVV10": -0.6, "HSE06-D3(BJ)": -0.54, "rev-vdW-DF2": -0.3, "RPBE": 0.85, "ωB97M-V": -0.61}], "agreement": {"margin": 0.03, "all methods but RPBE": {"on_each_member's_sign": {"agree": 14, "disagree": 0}, "on_each_pair's_order": {"agree": 74, "disagree": 5, "too_close_to_tell": 12}}, "all methods": {"on_each_member's_sign": {"agree": 3, "disagree": 11}, "on_each_pair's_order": {"agree": 61, "disagree": 22, "too_close_to_tell": 8}}, "HSE06-D3(BJ) against r²SCAN+rVV10": {"on_each_member's_sign": {"agree": 14, "disagree": 0}, "on_each_pair's_order": {"agree": 78, "disagree": 1, "too_close_to_tell": 12}, "mean_difference": 0.00929, "mean_absolute_difference_as_percent_of_the_mean_size": 7.8, "mean_absolute_difference_in_changes_between_members_as_percent_of_their_mean_size": 19.5}, "rev-vdW-DF2 against r²SCAN+rVV10": {"on_each_member's_sign": {"agree": 14, "disagree": 0}, "on_each_pair's_order": {"agree": 76, "disagree": 2, "too_close_to_tell": 13}, "mean_difference": 0.217, "mean_absolute_difference_as_percent_of_the_mean_size": 26.1, "mean_absolute_difference_in_changes_between_members_as_percent_of_their_mean_size": 24.3}, "ωB97M-V against r²SCAN+rVV10": {"on_each_member's_sign": {"agree": 14, "disagree": 0}, "on_each_pair's_order": {"agree": 87, "disagree": 0, "too_close_to_tell": 4}, "mean_difference": -0.015, "mean_absolute_difference_as_percent_of_the_mean_size": 2.7, "mean_absolute_difference_in_changes_between_members_as_percent_of_their_mean_size": 6.4}, "RPBE against r²SCAN+rVV10": {"on_each_member's_sign": {"agree": 3, "disagree": 11}, "on_each_pair's_order": {"agree": 63, "disagree": 19, "too_close_to_tell": 9}, "mean_difference": 1.07, "mean_absolute_difference_as_percent_of_the_mean_size": 128.7, "mean_absolute_difference_in_changes_between_members_as_percent_of_their_mean_size": 77.6}}}, {"quantity": "the reaction energy, in eV", "methods_and_checks": ["A model of a step in thermal atomic layer etching. Materials and reagents are varied systematically, so this pair needn't be a known or workable etch. A star marks what is bound to the surface. Each gas is the one written molecule, though some would condense or form dimers, as those of Al and Ga do strongly. Plane-wave PAW DFT on slabs in the DFT code, with no zero-point terms. A learned potential proposed the structures, r²SCAN+rVV10 converged them, and any other method is a single point on those. This sort missed our check against the temperatures at which chlorosilanes begin to exchange Cl for F on fluoride powders, which tests only an order. Over 14 cases, the path's highest point over the free reagent in r²SCAN+rVV10 put 16 of 22 like pairs (73%) in the measured order, where the mark was 75% and chance gives 50%. No other reagent or sort of surface was tested. Si(CH₃)₄, which doesn't react, lay above SiCl₄ on 5 of the 5 fluorides that have both values, where the mark was 5 of 6. No single step's measured barrier was found. RPBE has no dispersion term, so can put a state that dispersion binds, as it does a large adsorbed molecule, far too high. The methods' agreement is therefore also counted without it. A search with twice the effort and another seed led DFT to a highest saddle or a product over 0.1 eV lower in 8 of 28 repeated cases (by up to 1.19 eV), and to another sort of outcome in 3. On bare oxides alone, it found a lower one in 4 of 7. "], "members": [{"member": "GaF₃(01-12) at its fivefold site", "note": "F* + BCl₃ → Cl* + BFCl₂. Once the gas had left, the ligand moved to another atom. Its starting surface may be metastable. Other bonds changed too, so its value isn't this step's."}, {"member": "HfF₄(100)", "note": "F* + BCl₃ → Cl* + BFCl₂. The surface after is in the lowest form that was found with the ligand on that atom, and not the path's own. Its own record lists a doubt.", "r²SCAN+rVV10": -0.24, "rev-vdW-DF2": -0.16, "RPBE": 0.07, "HSE06-D3(BJ)": -0.28, "ωB97M-V": -0.3}, {"member": "InF₃(01-12)", "note": "F* + BCl₃ → Cl* + BFCl₂.", "r²SCAN+rVV10": -0.59, "HSE06-D3(BJ)": -0.63, "rev-vdW-DF2": -0.59, "RPBE": -0.36, "ωB97M-V": -0.61}, {"member": "LaF₃(0001)", "note": "F* + BCl₃ → Cl* + BFCl₂. Its own record lists a doubt.", "r²SCAN+rVV10": -0.74, "HSE06-D3(BJ)": -0.82, "rev-vdW-DF2": -0.63, "RPBE": -0.43, "ωB97M-V": -0.78}, {"member": "MgF₂(110)", "note": "No reliable value was found."}, {"member": "ScF₃(100) at its fivefold site", "note": "F* + BCl₃ → Cl* + BFCl₂. The surface after is in the lowest form that was found with the ligand on that atom, and not the path's own. Its own record lists a doubt.", "r²SCAN+rVV10": -0.54, "rev-vdW-DF2": -0.32, "RPBE": 0.08, "HSE06-D3(BJ)": -0.45, "ωB97M-V": -0.55}, {"member": "SnF₄(001)", "note": "F* + BCl₃ → Cl* + BFCl₂. The surface after is in the lowest form that was found with the ligand on that atom, and not the path's own. In that form, 1 Cl lies under the surface, and no way there was calculated. So that state's energy isn't that of binding on top. Its own record lists a doubt.", "r²SCAN+rVV10": -0.11, "rev-vdW-DF2": -0.23, "RPBE": -0.13, "HSE06-D3(BJ)": -0.28, "ωB97M-V": -0.22}, {"member": "ZnF₂(110)", "note": "F* + BCl₃ → Cl* + BFCl₂. The forms with several ligands are from one search alone. The surface after is in the lowest form that was found with the ligand on that atom, and not the path's own. Its own record lists a doubt.", "r²SCAN+rVV10": -0.91, "rev-vdW-DF2": -0.81, "RPBE": -0.51, "HSE06-D3(BJ)": -0.92, "ωB97M-V": -0.88}, {"member": "fluorinated monoclinic HfO₂(-111), with 18.3 F per nm²", "note": "No reliable value was found."}, {"member": "fluorinated monoclinic ZrO₂(-111), with 18.0 F per nm²", "note": "No reliable value was found."}, {"member": "fluorinated wurtzite ZnO(10-10), with 11.9 F per nm²", "note": "F* + BCl₃ → Cl* + BFCl₂. It's on the prepared surface, which can rebuild to a lower form. Its own record lists a doubt.", "r²SCAN+rVV10": -1.04, "HSE06-D3(BJ)": -1.09, "rev-vdW-DF2": -0.98, "RPBE": -0.84, "ωB97M-V": -1.05}, {"member": "fluorinated α-Al₂O₃(0001), with 10.2 F per nm²", "note": "F* + BCl₃ → Cl* + BFCl₂. Its own record lists a doubt. ", "r²SCAN+rVV10": 0.68, "HSE06-D3(BJ)": 0.5, "rev-vdW-DF2": 0.69, "RPBE": 0.91, "ωB97M-V": 0.62}, {"member": "fluorinated α-Al₂O₃(0001), with 15.3 F per nm²", "note": "F* + BCl₃ → Cl* + BFCl₂. The forms with several ligands are from one search alone. The surface after is in the lowest form that was found with the ligand on that atom, and not the path's own. Its own record lists a doubt.", "r²SCAN+rVV10": 0.73, "rev-vdW-DF2": 0.72, "RPBE": 0.96, "HSE06-D3(BJ)": 0.58, "ωB97M-V": 0.63}, {"member": "fluorinated β-Ga₂O₃(010), with 11.6 F per nm²", "note": "F* + BCl₃ → Cl* + BFCl₂. Once the gas had left, the ligand moved to another atom. A first search with the ligand held on the reacting atom put it 0.3 eV higher in r²SCAN+rVV10. It's on the prepared surface, which can rebuild to a lower form.", "r²SCAN+rVV10": -0.93, "HSE06-D3(BJ)": -0.99, "rev-vdW-DF2": -0.88, "RPBE": -0.73, "ωB97M-V": -0.99}, {"member": "α-AlF₃(01-12) at its fivefold site", "note": "F* + BCl₃ → Cl* + BFCl₂. Once the gas had left, the ligand moved to another atom. A first search with the ligand held on the reacting atom put it 0.2 eV higher in r²SCAN+rVV10. Its starting surface may be metastable. Its own record lists a doubt.", "r²SCAN+rVV10": -0.26, "HSE06-D3(BJ)": -0.3, "rev-vdW-DF2": -0.21, "RPBE": -0.12, "ωB97M-V": -0.31}, {"member": "α-AlF₃(01-12) at its sixfold site", "note": "F* + BCl₃ → Cl* + BFCl₂. Once the gas had left, the ligand moved to another atom. A first search with the ligand held on the reacting atom put it 0.5 eV higher in r²SCAN+rVV10. Its own record lists a doubt.", "r²SCAN+rVV10": -0.26, "HSE06-D3(BJ)": -0.29, "rev-vdW-DF2": -0.21, "RPBE": -0.12, "ωB97M-V": -0.31}, {"member": "α-AlF₃(01-12) with one added AlF₃ unit", "note": "F* + BCl₃ → Cl* + BFCl₂. The surface after is in the lowest form that was found with the ligand on that atom, and not the path's own. In that form the metal atom has moved by 3.6 Å, and the value includes that. Its own record lists a doubt.", "r²SCAN+rVV10": -0.14, "rev-vdW-DF2": -0.15, "RPBE": -0.01, "HSE06-D3(BJ)": -0.17, "ωB97M-V": -0.2}, {"member": "β-ZrF₄(100)", "note": "F* + BCl₃ → Cl* + BFCl₂. The surface after is in the lowest form that was found with the ligand on that atom, and not the path's own. Its own record lists a doubt.", "r²SCAN+rVV10": -0.27, "rev-vdW-DF2": -0.17, "RPBE": 0.07, "HSE06-D3(BJ)": -0.29, "ωB97M-V": -0.3}], "agreement": {"margin": 0.03, "all methods but RPBE": {"on_each_member's_sign": {"agree": 14, "disagree": 0}, "on_each_pair's_order": {"agree": 76, "disagree": 2, "too_close_to_tell": 13}}, "all methods": {"on_each_member's_sign": {"agree": 10, "disagree": 3, "too_close_to_tell": 1}, "on_each_pair's_order": {"agree": 70, "disagree": 8, "too_close_to_tell": 13}}, "rev-vdW-DF2 against r²SCAN+rVV10": {"on_each_member's_sign": {"agree": 14, "disagree": 0}, "on_each_pair's_order": {"agree": 76, "disagree": 2, "too_close_to_tell": 13}, "mean_difference": 0.0493, "mean_absolute_difference_as_percent_of_the_mean_size": 13.0, "mean_absolute_difference_in_changes_between_members_as_percent_of_their_mean_size": 14.3}, "HSE06-D3(BJ) against r²SCAN+rVV10": {"on_each_member's_sign": {"agree": 14, "disagree": 0}, "on_each_pair's_order": {"agree": 79, "disagree": 0, "too_close_to_tell": 12}, "mean_difference": -0.0579, "mean_absolute_difference_as_percent_of_the_mean_size": 13.3, "mean_absolute_difference_in_changes_between_members_as_percent_of_their_mean_size": 12.7}, "ωB97M-V against r²SCAN+rVV10": {"on_each_member's_sign": {"agree": 14, "disagree": 0}, "on_each_pair's_order": {"agree": 82, "disagree": 0, "too_close_to_tell": 9}, "mean_difference": -0.045, "mean_absolute_difference_as_percent_of_the_mean_size": 9.3, "mean_absolute_difference_in_changes_between_members_as_percent_of_their_mean_size": 6.9}, "RPBE against r²SCAN+rVV10": {"on_each_member's_sign": {"agree": 10, "disagree": 3, "too_close_to_tell": 1}, "on_each_pair's_order": {"agree": 71, "disagree": 8, "too_close_to_tell": 12}, "mean_difference": 0.247, "mean_absolute_difference_as_percent_of_the_mean_size": 47.0, "mean_absolute_difference_in_changes_between_members_as_percent_of_their_mean_size": 27.3}}}]}